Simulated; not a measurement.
{"formula": "W3MoSe4S4", "space_group": "P-6m2", "property": "spin–orbit splittings at the band edges", "method": {"name": "r²SCAN with spin–orbit coupling", "program": "dft", "known_error": "In our tests on 11 semiconductors with no atom heavier than tellurium, r²SCAN's split-off energies were typically 5% under the measured ones (in Carrier and Wei, arXiv:cond-mat/0403409), while its gaps are usually too narrow, and its spin splittings have had only one test against measurement (Sakano et al., arXiv:1205.3005)."}, "notes": ["The bands, and so the gap, were made self-consistent with spin–orbit coupling, with no atom moved.", "The remaining notes are on the crystal's structure and ground state.", "With spin–orbit coupling a gap in r²SCAN+rVV10 is usually too narrow, so it needn't be nearer the real one than the gap without."], "caution": "The crystal's structure or ground state is in some doubt; see the notes after the results.", "values": {"r²SCAN_gap_without_the_coupling_eV": 0.87, "r²SCAN_gap_with_the_coupling_eV": 0.72, "valence_top_at": "K", "conduction_bottom_at": "K", "valence_spin_splitting_meV": 430, "conduction_spin_splitting_meV": 23}, "structure": {"cell": {"a": 3.232, "c": 25.639}, "sites": [["W", "1a", 0, 0, 0], ["W", "2h", "1/3", "2/3", 0.2501], ["Mo", "1b", 0, 0, 0.5], ["Se", "2h", "1/3", "2/3", 0.0659], ["Se", "2h", "1/3", "2/3", 0.4344], ["S", "2g", 0, 0, 0.19], ["S", "2g", 0, 0, 0.3103]], "relaxed_in": "r²SCAN+rVV10", "starting_structure": "a calculated one from the Alexandria database"}, "ground_state": {"method": "r²SCAN+rVV10", "program": "dft", "energy_above_hull_meV_per_atom": 14, "magnetic_order": "none"}, "notes_on_the_results": {"notes": ["Without the coupling, neither edge is a threefold level that lies clear of the other bands, so no split-off energy is given.", "Spins at the valence edge: the next level's spin isn't opposed to the edge's. The edge and the nearest level with an opposed spin lie 430 meV apart, with their spins along [0 0 1]. The edge is a valley away from the k-points at which time reversal makes them meet, so it has no linear coefficient.", "Spins at the conduction edge: the next level's spin isn't opposed to the edge's. The edge and the nearest level with an opposed spin lie 23 meV apart, with their spins along [0 0 1]. The edge is a valley away from the k-points at which time reversal makes them meet, so it has no linear coefficient.", "The remaining notes are on the crystal's structure and ground state.", "The crystal's relaxation began in space group P3m1 with 12 atoms in the primitive cell, and ended within 0.03 Å of the higher symmetry of space group P-6m2.", "At its size, the gap in r²SCAN+rVV10 is typically 20 to 40% too narrow, by our tests, and can be under half the real one."]}, "run_times": {"this_property": ["r²SCAN single point, 2 runs (12 atoms): 10 s (49 k-points) and 26 s (288 k-points) on 4 vCPUs (AMD EPYC).", "r²SCAN single point with band energies (12 atoms, 200 k-points, bands at 91 k-points): 18 s on 16 vCPUs (AMD EPYC).", "r²SCAN single point with band energies (12 atoms, 200 k-points, bands at 12 k-points): 26 s on 4 vCPUs (AMD EPYC).", "r²SCAN+SOC single point with band energies (12 atoms, 162 k-points, with a search for the band edges over many further k-points): 48 s on 16 vCPUs (AMD EPYC).", "Together these used 22 vCPU-minutes."]}}